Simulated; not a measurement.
{"material": "amorphous Y₀.₆Hf₀.₄O₁.₇ on monolayer MoS₂", "family": "amorphous insulators on monolayer channels", "design": {"channel": "MoS2", "host": "Y", "guest": "Hf", "share": 0.4, "nitrogen": 0}, "what": "one periodic stack of amorphous Y₀.₆Hf₀.₄O₁.₇ and monolayer MoS₂, with two interfaces", "formula": "Hf16Mo12Y24H8O72S24", "method": "A stack is periodic, with one perfect trigonal prismatic sheet of 12 formula units between the two faces of a film of the insulator. The film was melted and quenched alone by the learned potential PET-MAD, with every mass set to 25 u, and four hydrogens on each face, which extra anions balance (two H₂O in an oxide). Restraints kept it within 21 Å, the anions apart, and each hydrogen on an anion near its face. That potential, with D3's dispersion, laid the sheet on the film and set the stack's height. Then r²SCAN+rVV10 relaxed its atoms for up to about eight steps at Γ, and r²SCAN at one other k-point lined up the sheet and the film's middle by the potentials at their atoms. The insulator's edges are medians over 6 cells of the glass alone, which PET-MAD quenched and r²SCAN relaxed. They are from PBE0 with 1/ε∞ of exact exchange, in one snapshot of PET-MAD's zero-point and 300 K vibrations. The sheet is cut from the 2H crystal, as r²SCAN+rVV10 relaxes that. Its edges are the free sheet's in HSE06, each moved as spin–orbit coupling moves r²SCAN's. The code is our DFT code, but for the crystal, the spin–orbit shifts and the glass's ε∞, which are VASP's.", "check_against_measurements": {"summary": "This method failed its check, against 20 barriers for holes by photoemission on MoS₂ and WS₂ of one or more layers. A change of insulator was 1.31 eV off (root mean square), where 0.5 was allowed and predicting no change gives 1.28. The values were 1.0 eV off, and the worst, one each of TiO₂ and ZnO, 2.5 eV. Three changes of channel on silica were 0.95 eV off, against 0.57. Six conduction edges by internal photoemission were from 0.4 eV too low to 1.4 eV too high. These figures are from before hydrogen was tethered to the anions in the melt. The channel's gap, which the barrier for electrons subtracts, is unchecked, as are the density, the permittivity and the bonds.", "properties": {}}, "caveats": ["The barriers rest on the dipoles of the film's faces, which the potential and the assumed amount of hydrogen set, and the standard errors leave that out. The potential feels no long-range field, and nothing keeps a film unpolarised. So a stack's barriers are for the film's middle, between faces whose own can differ by 2 eV. An insulator that is grown on a sheet may meet it quite differently, and its screening of the sheet's gap isn't included.", "A stack has a gap if r²SCAN gives it over 0.3 eV at its one k-point. The others are averaged in, and the mean is unsound if they are the majority.", "By our own rule, a cell is partly crystallised if its cations' strongest Bragg peak is over half a perfect crystal's. Glassy ones have 0.15 to 0.4 of it, and some lie between.", "The hybrid's gaps of these glasses can miss those of real films by about 2 eV either way. Silica's is 9.9 eV against a measured 8.9 (Afanas'ev and Stesmans, 2000).", "The quick quench leaves defects in some films, such as molecules of water, or silicon with under four anions."], "this_stack": {"electron_barrier_ev": 3.033, "hole_barrier_ev": 0.874, "r2scan_gap_at_one_k_point_ev": 1.772}, "mean_of_all_stacks": {"electron_barrier_ev": 3.19, "hole_barrier_ev": 0.718, "percent_with_a_gap": 100.0}, "partly_crystallised": false, "strongest_bragg_peak_of_the_cations": 0.352, "closest_pair_across_without_hydrogen": {"atoms": "S–O", "angstrom": 2.84}, "hydrogens_on_no_anion": 0, "oxygens_with_two_or_more_hydrogens": 0, "quench_ps": 14.1, "structure_from_learned_potential": {"lattice_angstrom": [[11.0, 0.0, 0.0], [-5.5, 9.526, 0.0], [0.0, 0.0, 25.095]], "sites_fractional": [["Mo", 0.1928, 0.6778, 0.0617], ["S", 0.8594, 0.3452, 0.9993], ["S", 0.8577, 0.3439, 0.1232], ["Mo", 0.3613, 0.0128, 0.0601], ["S", 0.0268, 0.6776, 1.0], ["S", 0.025, 0.6776, 0.1237], ["Mo", 0.193, 0.1787, 0.0616], ["S", 0.8586, 0.8443, 0.9996], ["S", 0.8548, 0.8431, 0.1219], ["Mo", 0.3582, 0.5106, 0.0614], ["S", 0.0263, 0.1789, 0.9996], ["S", 0.025, 0.1775, 0.1234], ["Mo", 0.5271, 0.8444, 0.0602], ["S", 0.1915, 0.5106, 0.9998], ["S", 0.1921, 0.5109, 0.1239], ["Mo", 0.5249, 0.3438, 0.0614], ["S", 0.1918, 0.0111, 0.9994], ["S", 0.1956, 0.0117, 0.1225], ["Mo", 0.6893, 0.6755, 0.0607], ["S", 0.3585, 0.3444, 0.9995], ["S", 0.3589, 0.3452, 0.1236], ["Mo", 0.8583, 0.0121, 0.061], ["S", 0.5239, 0.6757, 0.9987], ["S", 0.5244, 0.6778, 0.1228], ["Mo", 0.6917, 0.1778, 0.061], ["S", 0.3587, 0.8437, 0.9986], ["S", 0.3639, 0.8485, 0.1211], ["Mo", 0.8586, 0.5109, 0.0614], ["S", 0.5266, 0.179, 0.9987], ["S", 0.5257, 0.1777, 0.1229], ["Mo", 0.0257, 0.8435, 0.0615], ["S", 0.6918, 0.51, 0.9993], ["S", 0.6914, 0.5112, 0.1231], ["Mo", 0.0254, 0.3447, 0.0617], ["S", 0.693, 0.0121, 0.9987], ["S", 0.6917, 0.0113, 0.1229], ["O", 0.0977, 0.0109, 0.7722], ["Hf", 0.6892, 0.5945, 0.723], ["Y", 0.575, 0.6048, 0.3156], ["O", 0.7666, 0.8652, 0.4348], ["O", 0.4742, 0.8657, 0.6638], ["O", 0.8111, 0.3797, 0.5798], ["O", 0.2714, 0.2646, 0.8397], ["Y", 0.814, 0.5239, 0.8358], ["Y", 0.7064, 0.292, 0.7162], ["O", 0.1182, 0.8434, 0.4286], ["O", 0.6768, 0.297, 0.3309], ["O", 0.4205, 0.1173, 0.3799], ["O", 0.8186, 0.6874, 0.7846], ["O", 0.3444, 0.283, 0.7272], ["O", 0.8869, 0.7647, 0.4983], ["O", 0.6317, 0.2146, 0.4903], ["O", 0.292, 0.1738, 0.2707], ["O", 0.4902, 0.0974, 0.7186], ["Y", 0.3653, 0.4747, 0.6814], ["Y", 0.5942, 0.3417, 0.5577], ["O", 0.4517, 0.4098, 0.597], ["Y", 0.8456, 0.9497, 0.516], ["O", 0.6308, 0.9636, 0.5254], ["O", 0.1692, 0.4579, 0.8243], ["O", 0.0179, 0.9085, 0.2258], ["O", 0.8888, 0.7225, 0.6825], ["Hf", 0.2981, 0.9121, 0.3887], ["Y", 0.3844, 0.4343, 0.4365], ["Y", 0.1031, 0.8396, 0.5172], ["Y", 0.965, 0.7026, 0.3569], ["O", 0.7308, 0.5722, 0.576], ["Hf", 0.0592, 0.4575, 0.7638], ["O", 0.3965, 0.8137, 0.3522], ["Y", 0.8336, 0.0885, 0.7572], ["O", 0.9383, 0.4618, 0.686], ["O", 0.3032, 0.5925, 0.4564], ["O", 0.0043, 0.0839, 0.3271], ["O", 0.5823, 0.6829, 0.5085], ["Hf", 0.4814, 0.0192, 0.5255], ["O", 0.1713, 0.0354, 0.6514], ["O", 0.1787, 0.2895, 0.6429], ["O", 0.5876, 0.6468, 0.6672], ["Hf", 0.2331, 0.5244, 0.533], ["O", 0.1009, 0.5048, 0.5935], ["Hf", 0.5785, 0.9718, 0.3117], ["O", 0.8138, 0.7468, 0.3155], ["O", 0.2221, 0.5493, 0.7058], ["Hf", 0.8743, 0.5491, 0.6244], ["Y", 0.2331, 0.2114, 0.5733], ["O", 0.783, 0.1228, 0.2905], ["O", 0.568, 0.4325, 0.4763], ["O", 0.373, 0.1324, 0.5498], ["Y", 0.6294, 0.3223, 0.415], ["Hf", 0.956, 0.8876, 0.6295], ["O", 0.6919, 0.4534, 0.6703], ["O", 0.6212, 0.8296, 0.283], ["O", 0.9266, 0.0032, 0.6857], ["O", 0.0383, 0.4586, 0.4917], ["O", 0.7877, 0.5539, 0.4086], ["Y", 0.8591, 0.9333, 0.2729], ["O", 0.6406, 0.408, 0.7706], ["O", 0.0496, 0.2624, 0.735], ["Hf", 0.5834, 0.6262, 0.5859], ["O", 0.897, 0.3085, 0.3901], ["Y", 0.8483, 0.2578, 0.5168], ["O", 0.1745, 0.8564, 0.3212], ["Y", 0.8712, 0.0784, 0.3934], ["O", 0.4982, 0.5458, 0.7617], ["Hf", 0.4514, 0.9103, 0.7362], ["O", 0.5763, 0.4173, 0.8663], ["O", 0.5776, 0.429, 0.2614], ["O", 0.9125, 0.5308, 0.2889], ["O", 0.6456, 0.0039, 0.3866], ["O", 0.3552, 0.5269, 0.2967], ["O", 0.8858, 0.1499, 0.5815], ["O", 0.5506, 0.6318, 0.4017], ["O", 0.0498, 0.9912, 0.5561], ["O", 0.2387, 0.7534, 0.2288], ["O", 0.0326, 0.7418, 0.5999], ["O", 0.3125, 0.8678, 0.5728], ["Hf", 0.7157, 0.6536, 0.4559], ["O", 0.6155, 0.9411, 0.776], ["Y", 0.2404, 0.6927, 0.6399], ["Y", 0.0382, 0.7952, 0.7538], ["O", 0.379, 0.619, 0.5928], ["Y", 0.231, 0.6271, 0.2978], ["O", 0.1826, 0.3441, 0.3937], ["O", 0.5718, 0.1172, 0.5999], ["O", 0.7766, 0.1479, 0.6848], ["O", 0.464, 0.3701, 0.362], ["O", 0.3868, 0.9013, 0.461], ["O", 0.4661, 0.0533, 0.2751], ["O", 0.8934, 0.6606, 0.8997], ["O", 0.7659, 0.8436, 0.5967], ["Y", 0.2371, 0.9563, 0.2461], ["Hf", 0.0961, 0.4567, 0.4175], ["Hf", 0.4488, 0.3709, 0.7977], ["O", 0.2406, 0.8318, 0.7108], ["O", 0.9317, 0.146, 0.4721], ["Y", 0.3667, 0.0263, 0.64], ["Y", 0.9895, 0.3088, 0.6445], ["O", 0.0691, 0.3924, 0.2909], ["O", 0.8496, 0.3006, 0.7822], ["Hf", 0.477, 0.2368, 0.3067], ["Y", 0.53, 0.8083, 0.4389], ["Hf", 0.1386, 0.1428, 0.7132], ["O", 0.1072, 0.6029, 0.3715], ["Y", 0.2001, 0.2957, 0.3101], ["O", 0.2456, 0.3606, 0.5144], ["O", 0.0211, 0.6061, 0.7919], ["Hf", 0.8698, 0.3258, 0.312], ["Y", 0.6841, 0.9945, 0.6202], ["H", 0.551, 0.4257, 0.2247], ["H", 0.8348, 0.5299, 0.2705], ["H", 0.2576, 0.7293, 0.1941], ["H", 0.9761, 0.8371, 0.1987], ["H", 0.5412, 0.413, 0.9017], ["H", 0.1953, 0.3889, 0.8347], ["H", 0.2007, 0.1688, 0.8315], ["H", 0.9005, 0.7477, 0.91]]}, "structure_after_r2scan": {"lattice_angstrom": [[11.0, 0.0, 0.0], [-5.5, 9.526, 0.0], [0.0, 0.0, 25.095]], "sites_fractional": [["Mo", 0.223, 0.6158, 0.0587], ["S", 0.8896, 0.2826, 0.9963], ["S", 0.8907, 0.2836, 0.1208], ["Mo", 0.3911, 0.9501, 0.0589], ["S", 0.0568, 0.616, 0.9961], ["S", 0.0561, 0.6149, 0.121], ["Mo", 0.2231, 0.1168, 0.0588], ["S", 0.8903, 0.7836, 0.9971], ["S", 0.8877, 0.7794, 0.1196], ["Mo", 0.3898, 0.4498, 0.0585], ["S", 0.0569, 0.1164, 0.9963], ["S", 0.0571, 0.1183, 0.121], ["Mo", 0.5585, 0.7828, 0.0586], ["S", 0.2234, 0.45, 0.9961], ["S", 0.2233, 0.4496, 0.121], ["Mo", 0.5568, 0.2823, 0.0592], ["S", 0.2239, 0.9496, 0.9968], ["S", 0.2239, 0.9504, 0.1209], ["Mo", 0.722, 0.6139, 0.058], ["S", 0.3902, 0.2828, 0.9966], ["S", 0.39, 0.2836, 0.1211], ["Mo", 0.8909, 0.9506, 0.0592], ["S", 0.5563, 0.6157, 0.9959], ["S", 0.5569, 0.6153, 0.1207], ["Mo", 0.7236, 0.1162, 0.0591], ["S", 0.391, 0.7832, 0.9965], ["S", 0.392, 0.7825, 0.1199], ["Mo", 0.89, 0.4499, 0.0583], ["S", 0.5573, 0.1164, 0.9966], ["S", 0.5571, 0.1161, 0.1215], ["Mo", 0.0571, 0.7816, 0.0587], ["S", 0.7222, 0.4475, 0.9961], ["S", 0.7235, 0.4492, 0.121], ["Mo", 0.0571, 0.2835, 0.0583], ["S", 0.7247, 0.9503, 0.9967], ["S", 0.7244, 0.9497, 0.1216], ["O", 0.0888, 0.0276, 0.7732], ["Hf", 0.6799, 0.6095, 0.7237], ["Y", 0.567, 0.628, 0.3175], ["O", 0.7567, 0.8861, 0.4357], ["O", 0.4659, 0.8854, 0.6659], ["O", 0.8015, 0.3962, 0.5816], ["O", 0.261, 0.2852, 0.8408], ["Y", 0.8039, 0.5105, 0.8297], ["Y", 0.6923, 0.308, 0.7116], ["O", 0.1078, 0.867, 0.4284], ["O", 0.6671, 0.3173, 0.3316], ["O", 0.411, 0.1391, 0.3803], ["O", 0.8104, 0.6913, 0.7862], ["O", 0.3319, 0.298, 0.7278], ["O", 0.8791, 0.7882, 0.4985], ["O", 0.6209, 0.2339, 0.4916], ["O", 0.2844, 0.1981, 0.2702], ["O", 0.4769, 0.1163, 0.7179], ["Y", 0.357, 0.4904, 0.6816], ["Y", 0.5827, 0.3592, 0.5597], ["O", 0.4408, 0.4276, 0.5993], ["Y", 0.8361, 0.9712, 0.5172], ["O", 0.6183, 0.9816, 0.5262], ["O", 0.1465, 0.4646, 0.8274], ["O", 0.009, 0.9368, 0.2229], ["O", 0.8781, 0.7405, 0.6831], ["Hf", 0.2882, 0.9343, 0.3893], ["Y", 0.3752, 0.4562, 0.4376], ["Y", 0.0952, 0.8652, 0.518], ["Y", 0.9545, 0.7237, 0.3589], ["O", 0.7205, 0.5901, 0.5742], ["Hf", 0.0533, 0.4769, 0.7633], ["O", 0.3881, 0.8371, 0.3529], ["Y", 0.8205, 0.1109, 0.7583], ["O", 0.9302, 0.4835, 0.6857], ["O", 0.2944, 0.6153, 0.457], ["O", 0.9981, 0.1079, 0.3279], ["O", 0.5696, 0.7006, 0.5097], ["Hf", 0.4704, 0.0384, 0.5264], ["O", 0.1578, 0.0534, 0.6528], ["O", 0.1658, 0.3065, 0.6445], ["O", 0.5788, 0.6643, 0.6685], ["Hf", 0.2258, 0.5483, 0.5336], ["O", 0.0921, 0.5269, 0.5939], ["Hf", 0.5702, 0.9962, 0.3132], ["O", 0.8065, 0.7691, 0.3153], ["O", 0.2164, 0.5678, 0.7075], ["Hf", 0.8661, 0.5701, 0.6238], ["Y", 0.2219, 0.2324, 0.5743], ["O", 0.7757, 0.1454, 0.2915], ["O", 0.5559, 0.4501, 0.4771], ["O", 0.3593, 0.1488, 0.551], ["Y", 0.6186, 0.3419, 0.4164], ["Hf", 0.9453, 0.9072, 0.6307], ["O", 0.6812, 0.4725, 0.6678], ["O", 0.6143, 0.854, 0.2852], ["O", 0.9135, 0.0204, 0.6879], ["O", 0.0299, 0.48, 0.4924], ["O", 0.7757, 0.5742, 0.4093], ["Y", 0.8514, 0.9574, 0.2747], ["O", 0.6259, 0.4194, 0.7665], ["O", 0.0361, 0.281, 0.736], ["Hf", 0.5749, 0.6461, 0.5872], ["O", 0.8892, 0.3314, 0.3912], ["Y", 0.8389, 0.2795, 0.5168], ["O", 0.1637, 0.8739, 0.3211], ["Y", 0.8636, 0.0997, 0.3947], ["O", 0.4895, 0.561, 0.7635], ["Hf", 0.4388, 0.9309, 0.7374], ["O", 0.5683, 0.4083, 0.8633], ["O", 0.5715, 0.4538, 0.2618], ["O", 0.8999, 0.5517, 0.2901], ["O", 0.6383, 0.0279, 0.3877], ["O", 0.3476, 0.5523, 0.2969], ["O", 0.8749, 0.1684, 0.5814], ["O", 0.5422, 0.6537, 0.4029], ["O", 0.0391, 0.0135, 0.5576], ["O", 0.247, 0.7872, 0.2279], ["O", 0.0197, 0.765, 0.5994], ["O", 0.3027, 0.8842, 0.5736], ["Hf", 0.7052, 0.6736, 0.4581], ["O", 0.6044, 0.9694, 0.7778], ["Y", 0.2346, 0.7112, 0.6413], ["Y", 0.028, 0.811, 0.7545], ["O", 0.3701, 0.637, 0.5946], ["Y", 0.2233, 0.6525, 0.2984], ["O", 0.1738, 0.3671, 0.3944], ["O", 0.5598, 0.137, 0.6014], ["O", 0.768, 0.1674, 0.6846], ["O", 0.4515, 0.3911, 0.3621], ["O", 0.3763, 0.9238, 0.4611], ["O", 0.4562, 0.0764, 0.2756], ["O", 0.8798, 0.6013, 0.9059], ["O", 0.7542, 0.862, 0.5978], ["Y", 0.2274, 0.9796, 0.2481], ["Hf", 0.089, 0.4808, 0.4183], ["Hf", 0.4378, 0.3834, 0.797], ["O", 0.2299, 0.8513, 0.7098], ["O", 0.9237, 0.1673, 0.4731], ["Y", 0.3513, 0.0422, 0.6405], ["Y", 0.9785, 0.3284, 0.644], ["O", 0.0608, 0.4165, 0.2912], ["O", 0.8354, 0.3289, 0.7822], ["Hf", 0.469, 0.2608, 0.3073], ["Y", 0.5216, 0.8307, 0.44], ["Hf", 0.1242, 0.1593, 0.7147], ["O", 0.0979, 0.6259, 0.3722], ["Y", 0.1929, 0.3203, 0.311], ["O", 0.2379, 0.3842, 0.5157], ["O", 0.0213, 0.6275, 0.7919], ["Hf", 0.8615, 0.3484, 0.3134], ["Y", 0.6718, 0.0133, 0.6206], ["H", 0.537, 0.4495, 0.2261], ["H", 0.8186, 0.5487, 0.2736], ["H", 0.3016, 0.784, 0.1984], ["H", 0.9611, 0.8486, 0.2039], ["H", 0.5365, 0.3986, 0.8996], ["H", 0.1795, 0.4002, 0.8366], ["H", 0.1891, 0.1892, 0.8335], ["H", 0.8985, 0.6951, 0.9123]]}, "definitions": "The barrier for holes is the channel's valence edge less the insulator's, and that for electrons is the insulator's conduction edge less the channel's. By our own rule, the glass's valence edge passes over one filled level for every 20 anions, which in oxides usually puts it 0.2 to 0.7 eV under the highest, and with nitrogen can put it further. Its conduction edge passes over up to as many empty levels that are spread over fewer than ten atoms.", "run_times": ["r²SCAN and HSE06 on the channel in our DFT code, 2 runs (3 to 12 atoms): 8 to 30 s each on 16 vCPUs (AMD EPYC, Intel Xeon).", "melt, quench and vibrations of the glass with PET-MAD, 6 runs (100 atoms): 817 to 2,435 s each on 4 vCPUs (AMD EPYC, Intel Xeon).", "r²SCAN relaxation of the glass in our DFT code, 6 runs (100 atoms): 162 to 617 s each on 16 vCPUs (AMD EPYC, Intel Xeon).", "levels of the glass in our DFT code, once with HSE06 and twice with dielectric-dependent PBE0, 6 runs (100 atoms): 438 to 1,400 s each on 16 vCPUs (AMD EPYC, Intel Xeon).", "melt and quench of the film with PET-MAD, 16 runs (120 atoms): 1,309 to 3,450 s each on 4 vCPUs (AMD EPYC).", "relaxation of the sheet on the film with PET-MAD and D3, 16 runs (156 atoms): 370 to 601 s each on 4 vCPUs (AMD EPYC).", "r²SCAN+rVV10 relaxation of the stack in our DFT code, 16 runs (156 atoms): 68 to 135 s each on 16 vCPUs (AMD EPYC, Intel Xeon)."]}